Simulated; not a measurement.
{"formula": "Ga4Sb3As", "space_group": "P-43m", "property": "Bader charges", "method": {"name": "r²SCAN+rVV10, with Bader's analysis of the density", "program": "our DFT code", "known_error": "In our tests on over 100 crystals, our DFT code's and VASP's mean charges of an element differed by 0.01 e in the median, and by about 0.3 e at most, in perchlorates, where our DFT code's match a calculation with all the electrons."}, "notes": ["A Bader charge is not an oxidation state: in a salt it's usually smaller, and in an alloy it also counts how the atoms share the space.", "Our own script averages the atoms' charges, and gives any maximum of the density on a bond between two like atoms of a non-metal or metalloid to those atoms.", "The values leave out spin–orbit coupling.", "The remaining notes are on the crystal's structure and ground state.", "With spin–orbit coupling a gap in r²SCAN+rVV10 is usually too narrow, so it needn't be nearer the real one than the gap without."], "caution": "The crystal's structure or ground state is in some doubt; see the notes after the results.", "structure": {"cell": {"a": 5.993}, "sites": [["Ga", "4e", 0.241, 0.241, 0.241], ["Sb", "3c", 0, 0.5, 0.5], ["As", "1a", 0, 0, 0]], "relaxed_in": "r²SCAN+rVV10", "starting_structure": "an ordered model of a disordered alloy, made by putting other elements into a structure from the Materials Project or the Crystallography Open Database and relaxing it with the learned potential PET-OMat"}, "values": {"mean_charges_e": {"Ga": 0.46, "Sb": -0.38, "As": -0.7}, "mean_basin_volumes_Å3": {"Ga": 19.6, "Sb": 35.5, "As": 30.3}}, "ground_state": {"method": "r²SCAN+rVV10", "program": "our DFT code", "energy_above_hull_meV_per_atom": 24, "magnetic_order": "none"}, "notes_on_the_results": {"notes": ["The remaining notes are on the crystal's structure and ground state.", "In r²SCAN+rVV10, a gap as narrow as this crystal's is often half the real one, or less."]}, "run_times": {"this_property": ["Our DFT code, r²SCAN+rVV10 single point with Bader charges (8 atoms, 256 k-points): 17 s on 4 vCPUs (AMD EPYC)."]}}